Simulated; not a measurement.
{"formula": "Cs4KPu3O12", "space_group": "I4/m", "property": "magnetic ground state among collinear orders", "method": {"name": "r²SCAN+U (U = 1 eV on Pu)", "program": "dft", "known_error": "Our tests don't give its error for the magnetic order of a compound of Np or Pu, and it can choose the wrong order, or give one to a crystal that really has none."}, "notes": ["The moments are spins alone, and a site's is that within a sphere whose radius is about 0.4 of its atom's shortest bond.", "A label such as Pu2 counts that element's sites, in the structure's order.", "The values with spin–orbit coupling rest on a further run, with no atom moved and the spins started along c. All the others leave it out. A small change in an actinide's spin doesn't show that the coupling matters little.", "The moments on plutonium are the spins alone, without the orbital moment, which opposes the spin and is usually as large or larger. The real moments on plutonium, and their order, may be quite different, or they may vanish.", "With spin–orbit coupling a gap in r²SCAN+U is usually too narrow, so it needn't be nearer the real one than the gap without.", "With a U, an order of the f orbitals can distort a crystal far more than it really does."], "caution": "Some of these results are doubtful; see the notes after them.", "structure": {"cell": {"a": 8.933, "c": 8.901}, "sites": [["Cs", "8f", 0.25, 0.25, 0.25], ["K", "2a", 0, 0, 0], ["Pu", "2b", 0, 0, 0.5], ["Pu", "4c", 0, 0.5, 0], ["O", "4d", 0, 0.5, 0.25], ["O", "4e", 0, 0, 0.2931], ["O", "8h", 0.0024, 0.2966, 0], ["O", "8h", 0.2608, 0.5, 0]], "relaxed_in": "r²SCAN+U (U = 1 eV on Pu)", "starting_structure": "a calculated one from the Alexandria database"}, "values": {"magnetic_order": "ferromagnetic", "kind_of_order_is_decided_in_this_method": true, "net_moment_μB_per_formula_unit": 5.0, "magnetisation_T": 0.16, "site_moments_μB": {"Pu2": 1.78, "Pu1": 1.18, "O4": -0.11, "O1": -0.09, "O3": -0.11, "O2": -0.07}, "with_spin_orbit": {"sizes_of_spin_moments_μB": {"Pu": {"from": 1.11, "to": 1.6}}, "net_spin_moment_μB_per_formula_unit": 4.67}, "without_it_on_the_same_k_points": {"sizes_of_spin_moments_μB": {"Pu": {"from": 1.18, "to": 1.78}}, "net_spin_moment_μB_per_formula_unit": 5.0}, "list_of_orders": [{"order": "parallel spins", "energy_meV_per_magnetic_atom": 0}, {"order": "spins opposed in none of the Pu2–Pu2 pairs at 4.45 Å, half of the Pu1–Pu2 pairs at 4.47 Å and half of the Pu2–Pu2 pairs at 6.32 Å", "energy_meV_per_magnetic_atom": 0.8}, {"order": "spins opposed in none of the Pu2–Pu2 pairs at 4.45 Å, half of the Pu1–Pu2 pairs at 4.47 Å and all of the Pu2–Pu2 pairs at 6.32 Å", "energy_meV_per_magnetic_atom": 1.2}, {"order": "spins opposed in all of the Pu2–Pu2 pairs at 4.45 Å, all of the Pu1–Pu2 pairs at 4.47 Å and none of the Pu2–Pu2 pairs at 6.32 Å", "energy_meV_per_magnetic_atom": 7.2}]}, "ground_state": {"method": "r²SCAN+U", "program": "dft", "energy_above_hull_meV_per_atom": 2}, "notes_on_the_results": {"notes": ["By their coarse meshes of k-points, the list's energies can be several meV off.", "The crystal's structure is within 0.1 Å of space group I4/mmm.", "The crystal's relaxation began in space group Im-3m with 20 atoms in the primitive cell, and didn't keep that symmetry.", "The pairs that O bridges at over 140° are Pu–O–Pu at 4.45 Å (180°) and 4.47 Å (180°).", "This is the lowest state found from 11 collinear starts. The list's distances and energies, per Pu, are from rougher runs with fewer k-points, on the structure relaxed from parallel spins. With the two compared states relaxed and with the full k-points, the best other state lies 0.6 meV per Pu higher. The list leaves out further states, from +1.7 up.", "The electrons with a U may settle in several states, and this is the lowest that a search found in this cell. The orbitals with a U have less symmetry than the starting structure, and the atoms were free to follow. A run that starts from free atoms' orbitals, with high parallel spins, ends instead in a metal. That lies 11 meV per atom above the lowest state that a search of the orbitals finds, with both on a starting guess that a learned potential had relaxed and DFT hadn't."]}}